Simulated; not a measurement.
{"formula": "Sr2CrO3Br", "space_group": "P4/nmm", "property": "lattice thermal conductivity", "of": {"temperature_K": 300}, "method": {"name": "the phonons' Boltzmann equation with three-phonon, four-phonon and isotope scattering but none by spins, and wave-like tunnelling between branches, on forces from r²SCAN+U+rVV10", "program": "The DFT code, phono3py 4.13 and FourPhonon 1.3, with our own scripts for the force constants", "known_error": "In our test of r²SCAN+rVV10 near 300 K on 14 crystals of layers or chains, and none of molecules, it was typically a factor of 1.4 from the measured value, and mostly too high. None of those was a metal or a magnet, or held hydrogen."}, "notes": ["The crystal is taken as perfectly ordered, and any mixing of its elements on one kind of site, as in a solid solution, would usually lower the conductivity, and greatly if their masses differ widely.", "The conductivity is a mean over directions, for the perfect lattice as it is at 0 K, whether or not that survives to this temperature.", "The force constants were fitted to the forces in 38 randomly displaced supercells, with Born charges found by perturbation theory with PBEsol+U, on the crystal as relaxed in that, with a U of 2.8 eV on Cr.", "The strongest bonds set the cubic forces' share, which says little of a loosely held atom.", "The carriers' medians are weighted by the heat that each mode carries, and that of the free path needn't be the product of the other two. These medians follow whichever modes still carry the heat, so more scattering can raise them.", "Branches are counted from the lowest at each wavevector.", "The phonons' mesh has 507 wavevectors, and a listed mode's share of the heat is that of all its equivalent wavevectors together. The modes nearest Γ also stand for the longer waves that the mesh misses, so their shares, and those of the lowest frequencies, depend on the mesh.", "Tunnelling between branches is in the conductivity, and is left out of the shares of the heat and of the medians.", "An element's sites are numbered in the order in which the structure lists them.", "The heat capacity and the diffusivity too are the vibrations' alone.", "Wavevectors q are in the reciprocal axes of the conventional cell.", "The remaining notes are on the crystal's structure and ground state.", "In our tests on oxides, the gap in r²SCAN with a U missed measured ones by 0.5 eV on average, and was about as often too wide as too narrow.", "r²SCAN+U+rVV10 can choose the wrong magnetic order, or give one to a crystal that really has none."], "caution": "Some of these results are doubtful; see the notes after them.", "structure": {"origin_choice": 2, "cell": {"a": 3.935, "c": 14.84}, "sites": [["Sr", "2c", 0.25, 0.25, 0.0901], ["Sr", "2c", 0.25, 0.25, 0.3222], ["Cr", "2c", 0.25, 0.25, 0.8001], ["O", "2c", 0.25, 0.25, 0.9267], ["O", "4f", 0.75, 0.25, 0.2157], ["Br", "2c", 0.25, 0.25, 0.5867]], "relaxed_in": "r²SCAN+U+rVV10 (U = 1 eV on Cr)", "starting_structure": "a calculated one, made by putting other elements into a structure from the Materials Project or the Crystallography Open Database and relaxing it with the learned potential PET-OMat"}, "values": {"conductivity_W_per_m_K": 4.3, "conductivity_by_axis_W_per_m_K": {"a": 5.9, "b": 5.9, "c": null}, "isotopically_pure_conductivity_W_per_m_K": 4.3, "conductivity_in_100_nm_grains_W_per_m_K": 3.1, "frequency_below_which_heat_is_carried_in_100_nm_grains_cm-1": {"50%": 76, "90%": 317}, "percent_of_heat_by_the_lowest_three_branches_in_100_nm_grains": 46, "lattice_thermal_diffusivity_mm2_per_s": 2.0, "isochoric_heat_capacity_MJ_per_m3_K": 2.14, "heat_carriers": {"median_free_path_nm": 31, "median_speed_km_per_s": 2.7, "median_lifetime_ps": 11, "percent_of_heat_capacity_that_carries_half_the_heat": 1.2}, "frequency_below_which_heat_is_carried_cm-1": {"50%": 60, "90%": 268}, "percent_of_heat_by_frequency_cm-1": {"0 to 50": 37, "50 to 100": 38, "100 to 150": 8, "150 to 200": 3, "200 to 250": 1, "250 to 300": 3, "300 to 350": 3, "350 to 400": 2, "over 400": 3}, "percent_of_heat_by_branch": {"1": 20, "2": 19, "3": 18, "4": 6, "5": 8, "6": 5, "7 to 42": 25}, "modes_that_carry_the_most_heat": [{"branch": 3, "at": "q = (1/13, 0, 0)", "equivalent_wavevectors": 4, "frequency_cm-1": 38, "speed_km_per_s": 5.6, "lifetime_ps": 36, "percent_of_heat": 6.7}, {"branch": 2, "at": "q = (1/13, 1/13, 0)", "equivalent_wavevectors": 4, "frequency_cm-1": 31, "speed_km_per_s": 3.2, "lifetime_ps": 63, "percent_of_heat": 3.5}, {"branch": 1, "at": "q = (1/13, 0, 0)", "equivalent_wavevectors": 4, "frequency_cm-1": 18, "speed_km_per_s": 2.9, "lifetime_ps": 56, "percent_of_heat": 2.9}, {"branch": 3, "at": "q = (1/13, 0, 1/3)", "equivalent_wavevectors": 8, "frequency_cm-1": 42, "speed_km_per_s": 3.8, "lifetime_ps": 16, "percent_of_heat": 2.8}, {"branch": 2, "at": "q = (1/13, 1/13, 1/3)", "equivalent_wavevectors": 8, "frequency_cm-1": 37, "speed_km_per_s": 3.0, "lifetime_ps": 28, "percent_of_heat": 2.6}, {"branch": 2, "at": "q = (1/13, 0, 0)", "equivalent_wavevectors": 4, "frequency_cm-1": 25, "speed_km_per_s": 3.8, "lifetime_ps": 29, "percent_of_heat": 2.5}, {"branch": 2, "at": "q = (1/13, 0, 1/3)", "equivalent_wavevectors": 8, "frequency_cm-1": 31, "speed_km_per_s": 3.3, "lifetime_ps": 18, "percent_of_heat": 2.2}, {"branch": 2, "at": "q = (2/13, 1/13, 1/3)", "equivalent_wavevectors": 16, "frequency_cm-1": 54, "speed_km_per_s": 3.0, "lifetime_ps": 14, "percent_of_heat": 2.0}], "heat_capacity_weighted_anharmonic_linewidth_percent_of_frequency": 2.2, "cubic_forces_at_classical_thermal_displacements_percent_of_harmonic": 16, "four_phonon_percent_of_heat_carrying_phonons_scattering": 8, "tunnelling_percent_of_conductivity": 5}, "ground_state": {"method": "r²SCAN+U+rVV10", "program": "dft", "energy_above_hull_meV_per_atom": 0, "magnetic_order": "antiferromagnetic"}, "notes_on_the_results": {"notes": ["The lowest value by direction isn't settled, since much of it is tunnelling between modes, which this method overestimates across weakly bound layers or chains. So only the highest counts as a value.", "The forces are those of the antiferromagnetic state that was calculated, at 0 K. Its spins then have less symmetry than the crystal, so the fit averages the force constants over their domains, and misses the harmonic forces by 0.7%. Heat that the spins carry is left out, and so is their scattering of phonons. That scattering would lower the lattice's part, above all where the spins are disordered. In our test at 300 K, MnF₂, MnO and MnTe, and NiO and Fe₂O₃ with a U, came out at 0.7 to 1.4 times their measured conductivities, but Cr₂O₃ at 3.4 times.", "The conductivity would be 10% higher without four-phonon scattering, and 2% lower in the relaxation-time approximation.", "Our own correction for the longest sound waves, which phono3py's mesh samples poorly, gives 11% of the conductivity.", "The grains' walls are taken to scatter every phonon. The conductivity in grains includes 0.22 W/(m K) of tunnelling, which was calculated again with the walls' scattering added to the modes' widths.", "Tunnelling isn't calculated again for the mean values without four-phonon scattering and with one isotope of each element, but is held at 0.22 W/(m K).", "By the fitted force constants, the lowest optical mode at Γ is 49 cm⁻¹, moving the atoms mostly perpendicular to c, with 47% of its kinetic energy on Sr (35% on Sr2 and 12% on Sr1), 29% on Br, 13% on Cr and 11% on O; and the lowest mode of the waves that double the cell, at Z, is 24 cm⁻¹, moving the atoms mostly perpendicular to c, with 55% of its kinetic energy on Sr (31% on Sr1 and 24% on Sr2), 16% on Cr, 15% on Br and 14% on O. Under 40 cm⁻¹ the fit can be off by tens of cm⁻¹, and can hide a weak instability. A mode can be low because its atoms are heavy, so these shares needn't show which atom is held most loosely.", "A separate calculation of its harmonic spectrum, by frozen waves, found no imaginary mode at its own wavevectors."]}, "run_times": {"this_property": ["Drawing of randomly displaced supercells: 2 s on 4 vCPUs (AMD EPYC).", "r²SCAN+U+rVV10 single point, 42 runs (spin-polarised): from 14 s (140 atoms, 1 k-point) to 4.3 min (140 atoms, 2×2×2 k-mesh) on 16 vCPUs, summing to 44 min.", "PBEsol+U single point (28 atoms, 18 k-points, spin-polarised): 33 s on 4 vCPUs (Intel Xeon).", "PBEsol+U relaxation, 2 runs (28 atoms, spin-polarised): 10 s (100 k-points, 2 steps) and 21 s (18 k-points, 8 steps) on 16 vCPUs.", "PBEsol+U single point with band energies, 2 runs (28 atoms, 100 k-points, spin-polarised): 17 s (bands at 48 k-points) and 44 s (bands at 19 k-points) on 16 vCPUs.", "PBEsol+U DFPT permittivity and Born charges with their ground state (28 atoms, 32 k-points, further k-points of its own for the field's response, spin-polarised): 81 s on 16 vCPUs (AMD EPYC).", "phono3py and FourPhonon, phonon Boltzmann transport with three-phonon scattering and randomly sampled four-phonon processes, after a fit of force constants to given forces (14 atoms, 507 three-phonon q-points): 3.2 min on 16 vCPUs (Intel Xeon).", "Together these used 14 vCPU-hours."]}}